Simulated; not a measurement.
{"formula": "C10H14O5", "space_group": "P-1", "property": "relaxed structure and formation energy", "method": {"name": "r²SCAN+rVV10", "program": "dft", "known_error": "On molecular and organic crystals with hydrogen in our tests, none with a Hubbard U, it put 14 formation energies 0.1 eV per atom below their measured enthalpies, and made volumes 5% too small, on average. Its competing phases and elements may have used any of our builds. Put on one zero, their energies agreed within 0.13 meV per atom in nine of ten, but about one magnetic run in fifty ended in another state."}, "notes": ["A learned potential took the relaxation's first steps, and DFT finished it. No distortion of lower symmetry was looked for, except any that an order of spins or orbitals brings, so the crystal may be unstable against one.", "The hull is built from a list of measured and predicted phases of these elements, in the same method. Most of those were relaxed by a learned potential and then loosely by DFT, which in a few left the potential's cell as it was.", "The formation energy leaves out zero-point energy, which matters with so much hydrogen.", "The cohesive energy is relative to free atoms, and not to free molecules.", "An organic compound can lie far above the hull and still keep, since its bonds change only over high barriers.", "The groups are judged by their atoms' distances, and leave out bonds to metals.", "A label such as C1 counts that element's sites, in the structure's order.", "The formation energy is relative to graphite, H₂ molecules and O₂ molecules.", "Our list of phases has no other structure of this formula, so none was compared.", "In a crystal of molecules, the gap in r²SCAN+rVV10 was typically 35 to 45% narrower than by G₀W₀ in our tests."], "structure": {"cell": {"a": 6.71, "b": 6.859, "c": 12.233, "alpha": 72.54, "beta": 76.89, "gamma": 68.37}, "sites": [["C", "2i", 0.0297, 0.268, 0.3262], ["C", "2i", 0.0876, 0.2214, 0.6227], ["C", "2i", 0.1099, 0.7163, 0.8491], ["C", "2i", 0.1129, 0.7559, 0.323], ["C", "2i", 0.1509, 0.2298, 0.4967], ["C", "2i", 0.1625, 0.7, 0.7274], ["C", "2i", 0.2365, 0.6911, 0.0181], ["C", "2i", 0.2718, 0.1812, 0.6828], ["C", "2i", 0.3625, 0.6673, 0.6709], ["C", "2i", 0.3965, 0.1277, 0.857], ["H", "2i", 0.1027, 0.395, 0.2789], ["H", "2i", 0.1467, 0.7686, 0.2308], ["H", "2i", 0.1538, 0.1134, 0.3174], ["H", "2i", 0.1391, 0.8564, 0.0222], ["H", "2i", 0.1502, 0.5808, 0.0712], ["H", "2i", 0.2269, 0.356, 0.4569], ["H", "2i", 0.2443, 0.7304, 0.3687], ["H", "2i", 0.2729, 0.076, 0.4843], ["H", "2i", 0.3242, 0.1357, 0.9452], ["H", "2i", 0.3929, 0.6485, 0.046], ["H", "2i", 0.3956, 0.6618, 0.5808], ["H", "2i", 0.4737, 0.2515, 0.8176], ["H", "2i", 0.495, 0.6497, 0.7136], ["H", "2i", 0.5152, 0.9696, 0.8531], ["O", "2i", 0.0321, 0.7261, 0.5566], ["O", "2i", 0.0744, 0.2333, 0.1017], ["O", "2i", 0.2188, 0.1693, 0.7966], ["O", "2i", 0.2835, 0.6709, 0.9005], ["O", "2i", 0.4552, 0.1598, 0.6337]], "relaxed_in": "r²SCAN+rVV10", "before_relaxation": {"source": "a measured one from the Crystallography Open Database", "space_group": "P-1", "cell": {"a": 6.81, "b": 7.178, "c": 12.458, "alpha": 74.71, "beta": 78.36, "gamma": 67.94}, "sites": [["C", "2i", 0.0339, 0.2623, 0.3255], ["C", "2i", 0.0871, 0.2219, 0.6185], ["C", "2i", 0.1038, 0.7204, 0.8498], ["C", "2i", 0.1105, 0.752, 0.3316], ["C", "2i", 0.1528, 0.2259, 0.4956], ["C", "2i", 0.157, 0.7047, 0.7293], ["C", "2i", 0.2294, 0.6866, 0.0198], ["C", "2i", 0.2691, 0.1818, 0.6808], ["C", "2i", 0.354, 0.6702, 0.6768], ["C", "2i", 0.3887, 0.1302, 0.8551], ["H", "2i", 0.0978, 0.3694, 0.2876], ["H", "2i", 0.1403, 0.7585, 0.2531], ["H", "2i", 0.1425, 0.1266, 0.3188], ["H", "2i", 0.1449, 0.8288, 0.0257], ["H", "2i", 0.1487, 0.5964, 0.0608], ["H", "2i", 0.2211, 0.3313, 0.4628], ["H", "2i", 0.2219, 0.7267, 0.3745], ["H", "2i", 0.2579, 0.0908, 0.4849], ["H", "2i", 0.3329, 0.1353, 0.9336], ["H", "2i", 0.3635, 0.6444, 0.0518], ["H", "2i", 0.3815, 0.6612, 0.6002], ["H", "2i", 0.4582, 0.2334, 0.8241], ["H", "2i", 0.4672, 0.6546, 0.716], ["H", "2i", 0.4927, 0.9933, 0.8506], ["O", "2i", 0.0286, 0.7284, 0.5595], ["O", "2i", 0.077, 0.2275, 0.1047], ["O", "2i", 0.2144, 0.1727, 0.7915], ["O", "2i", 0.2754, 0.6718, 0.9025], ["O", "2i", 0.4502, 0.1585, 0.636]]}}, "values": {"formation_energy_eV_per_atom": -0.35, "energy_above_hull_meV_per_atom": 246, "cohesive_energy_eV_per_atom": 4.63, "band_gap_eV": 3.33, "gap_is_direct": false, "least_direct_gap_eV": 3.46, "density_g_per_cm3": 1.44, "volume_Å3_per_atom": 8.53, "magnetic_order": "none", "covalent_groups_of_non_metals_per_formula_unit": {"C10H14O5": 1}, "dimensions_of_bonding": 0, "is_polar": false, "nearest_neighbours_Å": {"C–H": 1.08, "C–O": 1.22, "C–C": 1.33}, "neighbours": {"C1 and C5": "2 H at 1.10 Å (106 to 107° apart), 1 O at 1.41 Å and 1 C at 1.49 Å (O–C–C 110°)", "C2 and C6": "3 C at 1.33 to 1.49 Å", "C3 and C8": "2 O at 1.22 to 1.34 Å (123° apart) and 1 C at 1.48 Å", "C4 and C9": "2 H at 1.08 Å (118° apart) and 1 C at 1.33 Å", "C7 and C10": "3 H at 1.09 Å and 1 O at 1.44 Å", "H1, H2, H3, H4, H5, H6, H7, H8, H9, H10, H11, H12, H13 and H14": "1 C at 1.08 to 1.10 Å", "O1, O3 and O4": "2 C at 1.34 to 1.44 Å (110 to 115° apart)", "O2 and O5": "1 C at 1.22 Å"}, "lowest_mixture_of_other_formulas": [{"formula": "H2O", "space_group": "R-3", "share_of_atoms": 0.517, "formation_energy_eV_per_atom": -1.067, "structure_is_from": "the Materials Project"}, {"formula": "C", "share_of_atoms": 0.31}, {"formula": "CH4", "space_group": "I-43m", "share_of_atoms": 0.172, "formation_energy_eV_per_atom": -0.258, "structure_is_from": "the Materials Project"}], "energy_above_that_mixture_meV_per_atom": 246}, "measured": ["Measured at 153 K: a = 6.810 Å, b = 7.178 Å, c = 12.458 Å, α = 74.71°, β = 78.36° and γ = 67.94° (Acta Crystallographica E, 2002; COD 2201503). The relaxed volume is 8.5% smaller. In the measured cell, the relaxed fractional coordinates put every atom but H within 0.11 Å of its measured place, and every H within 0.27 Å. A measured place of H is often rough, above all where it was found with X-rays, which hardly see H and put it too near the atom that it is bonded to."], "notes_on_the_results": {"notes": ["Its volume ends 8% smaller than in the measured structure from which it began. The calculation leaves out thermal and zero-point expansion.", "The strongest bonds, judged by their lengths, form separate C₁₀H₁₄O₅ groups, and the shortest contact between those is H–H at 2.18 Å. Between atoms other than H it is O–O at 3.17 Å.", "No moments survive from a start with parallel spins.", "The band gap is indirect, from the zone-boundary point k = (0.5, 0, 0) to a point near k = (0.11, 0.27, 0.52). The least direct gap lies at the zone-boundary point k = (0, 0, 0.5). Here k is in the reciprocal axes of the conventional cell."]}, "run_times": {"relaxation_and_ground_state": ["The learned potential PET-MAD, first guess at the structure, which DFT may not use (58 atoms): 28 s on 4 vCPUs (AMD EPYC).", "r²SCAN+rVV10 single point (58 atoms, 24 k-points, spin-polarised): 14 s on 16 vCPUs (Intel Xeon).", "r²SCAN+rVV10 relaxation, 3 runs (58 atoms): from 6 s (24 k-points, 2 steps) to 2.3 min (24 k-points, 16 steps) on 16 vCPUs, summing to 2.8 min.", "r²SCAN+rVV10 single point with band energies, 2 runs (58 atoms, 24 k-points): 9 s (bands at 60 k-points) and 11 s (bands at 90 k-points) on 16 vCPUs (AMD EPYC).", "Together these used 56 vCPU-minutes."]}}